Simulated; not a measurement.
{"material": "amorphous Ta₀.₇Ca₀.₃O₂.₀₅ on monolayer WS₂", "family": "amorphous insulators on monolayer channels", "design": {"channel": "WS2", "host": "Ta", "guest": "Ca", "share": 0.3, "nitrogen": 0}, "what": "one cell of amorphous Ta₀.₇Ca₀.₃O₂.₀₅", "formula": "Ca10Ta24O70", "method": "Quenched from the melt with the learned potential PET-MAD, which also gave the vibrations, and relaxed with its cell in r²SCAN (our DFT code). The gap with vibrations is from one snapshot, so its difference from the gap at rest is noisy. A gap is at Γ. It passes over one filled level for every 20 anions, and up to as many empty ones that are spread over fewer than ten atoms. The optical permittivity is from r²SCAN in VASP.", "check_against_measurements": {"summary": "This method failed its check, against 20 barriers for holes by photoemission on MoS₂ and WS₂ of one or more layers. A change of insulator was 1.31 eV off (root mean square), where 0.5 was allowed and predicting no change gives 1.28. The values were 1.0 eV off, and the worst, one each of TiO₂ and ZnO, 2.5 eV. Three changes of channel on silica were 0.95 eV off, against 0.57. Six conduction edges by internal photoemission were from 0.4 eV too low to 1.4 eV too high. These figures are from before hydrogen was tethered to the anions in the melt. The channel's gap, which the barrier for electrons subtracts, is unchecked, as are the density, the permittivity and the bonds.", "properties": {}}, "caveats": ["By our own rule, a cell is partly crystallised if its cations' strongest Bragg peak is over half a perfect crystal's. Glassy ones have 0.15 to 0.4 of it, and some lie between.", "The hybrid's gaps of these glasses can miss those of real films by about 2 eV either way. Silica's is 9.9 eV against a measured 8.9 (Afanas'ev and Stesmans, 2000)."], "quench_ps": 14.4, "partly_crystallised": false, "density_g_cm3": 6.215, "optical_permittivity_zz": 3.609, "gap_ev": {"r2scan": 4.235, "hse06": 5.312, "dielectric_dependent_pbe0": 6.334, "dielectric_dependent_pbe0_with_vibrations": 5.944}, "cations": {"Ca": {"anions_around": 6.0, "median_bond_angstrom": 2.382}, "Ta": {"anions_around": 5.792, "median_bond_angstrom": 1.977}}, "largest_force_left_ev_angstrom": 0.037, "structure_from_learned_potential": {"lattice_angstrom": [[11.651, 0.0, 0.0], [0.0, 11.651, 0.0], [0.0, 0.0, 11.651]], "sites_fractional": [["O", 0.4558, 0.5232, 0.5368], ["O", 0.5979, 0.2505, 0.0697], ["Ta", 0.8955, 0.9446, 0.5877], ["O", 0.2289, 0.7989, 0.1413], ["Ca", 0.728, 0.9746, 0.3467], ["O", 0.6467, 0.8968, 0.643], ["O", 0.0118, 0.5136, 0.0805], ["O", 0.8728, 0.8691, 0.9675], ["Ta", 0.1814, 0.5449, 0.4088], ["O", 0.5806, 0.4244, 0.209], ["O", 0.9796, 0.0993, 0.5984], ["O", 0.6372, 0.8108, 0.9788], ["Ta", 0.752, 0.7281, 0.6097], ["O", 0.2697, 0.1501, 0.0151], ["O", 0.0722, 0.1492, 0.8772], ["Ta", 0.7158, 0.3088, 0.1703], ["Ta", 0.2734, 0.6584, 0.1864], ["O", 0.9137, 0.7357, 0.1538], ["Ta", 0.1899, 0.8139, 0.58], ["O", 0.2468, 0.5517, 0.0685], ["Ta", 0.1342, 0.516, 0.9486], ["O", 0.6883, 0.2217, 0.6111], ["Ca", 0.0445, 0.861, 0.0827], ["Ca", 0.692, 0.2423, 0.8781], ["O", 0.6825, 0.68, 0.7605], ["Ta", 0.8175, 0.0785, 0.092], ["O", 0.974, 0.0495, 0.1066], ["O", 0.774, 0.451, 0.1085], ["O", 0.4617, 0.8409, 0.3979], ["O", 0.8805, 0.5395, 0.3004], ["O", 0.0986, 0.6914, 0.9372], ["O", 0.0047, 0.4755, 0.8308], ["O", 0.7049, 0.6682, 0.1716], ["Ca", 0.1648, 0.1073, 0.5882], ["O", 0.3923, 0.2646, 0.1826], ["O", 0.7388, 0.1448, 0.2261], ["Ta", 0.64, 0.0518, 0.6081], ["Ca", 0.7299, 0.918, 0.8306], ["O", 0.4375, 0.6759, 0.1442], ["O", 0.713, 0.4364, 0.8406], ["O", 0.3752, 0.0903, 0.3459], ["Ca", 0.5999, 0.4366, 0.4134], ["Ca", 0.039, 0.5371, 0.6452], ["O", 0.7587, 0.9294, 0.165], ["Ta", 0.5712, 0.5798, 0.1644], ["O", 0.7429, 0.0672, 0.9543], ["O", 0.545, 0.6073, 0.3302], ["Ta", 0.9122, 0.3945, 0.371], ["O", 0.5831, 0.0326, 0.4493], ["O", 0.2427, 0.4891, 0.5686], ["O", 0.849, 0.6096, 0.5919], ["O", 0.8158, 0.6347, 0.9805], ["Ta", 0.3064, 0.2483, 0.3227], ["Ta", 0.4311, 0.1451, 0.7624], ["O", 0.5899, 0.0956, 0.7673], ["O", 0.3436, 0.7496, 0.8672], ["O", 0.138, 0.6868, 0.4897], ["O", 0.3509, 0.74, 0.5724], ["O", 0.2675, 0.412, 0.3528], ["Ta", 0.4635, 0.6789, 0.4581], ["O", 0.2689, 0.9465, 0.5096], ["O", 0.0465, 0.8925, 0.546], ["O", 0.6133, 0.6924, 0.527], ["Ta", 0.6941, 0.5799, 0.8891], ["Ta", 0.2151, 0.0705, 0.8886], ["O", 0.4581, 0.3151, 0.4272], ["O", 0.1191, 0.3487, 0.9627], ["O", 0.3822, 0.019, 0.8627], ["O", 0.5718, 0.5662, 0.9943], ["O", 0.7939, 0.0621, 0.502], ["Ta", 0.8492, 0.202, 0.621], ["O", 0.1694, 0.9227, 0.9458], ["Ca", 0.0678, 0.2257, 0.1113], ["Ca", 0.4458, 0.8555, 0.0083], ["O", 0.834, 0.2464, 0.0627], ["Ta", 0.4216, 0.9876, 0.4538], ["O", 0.0418, 0.4719, 0.4502], ["Ta", 0.0275, 0.3094, 0.8222], ["O", 0.4766, 0.0334, 0.089], ["O", 0.1891, 0.9096, 0.7265], ["O", 0.8739, 0.2622, 0.7741], ["Ta", 0.8833, 0.5737, 0.1413], ["O", 0.2392, 0.5137, 0.8341], ["O", 0.177, 0.1932, 0.2649], ["Ta", 0.773, 0.7999, 0.066], ["O", 0.0952, 0.3129, 0.6861], ["O", 0.8131, 0.8405, 0.4869], ["O", 0.889, 0.3211, 0.5204], ["O", 0.1355, 0.6011, 0.2639], ["O", 0.4522, 0.06, 0.6081], ["O", 0.3266, 0.6425, 0.3539], ["O", 0.4639, 0.2344, 0.8964], ["Ca", 0.3484, 0.5984, 0.7091], ["O", 0.4196, 0.2982, 0.6755], ["O", 0.9778, 0.3102, 0.264], ["Ta", 0.4433, 0.1797, 0.0553], ["O", 0.7525, 0.3486, 0.3319], ["O", 0.2625, 0.2423, 0.4951], ["O", 0.2612, 0.1479, 0.7478], ["Ta", 0.1939, 0.7861, 0.8461], ["O", 0.1616, 0.6987, 0.7067], ["O", 0.8629, 0.8307, 0.7004], ["Ta", 0.3598, 0.3672, 0.544], ["O", 0.7996, 0.0473, 0.7029]]}, "structure_after_r2scan": {"lattice_angstrom": [[11.761, 0.301, -0.227], [0.301, 11.039, -0.125], [-0.227, -0.125, 12.08]], "sites_fractional": [["O", 0.4675, 0.5067, 0.5402], ["O", 0.5925, 0.2543, 0.0647], ["Ta", 0.8955, 0.9405, 0.5828], ["O", 0.1937, 0.7813, 0.1771], ["Ca", 0.7109, 0.9953, 0.3356], ["O", 0.6585, 0.8986, 0.6325], ["O", 0.9978, 0.4912, 0.0792], ["O", 0.8765, 0.8794, 0.9705], ["Ta", 0.1836, 0.5327, 0.4211], ["O", 0.5488, 0.4362, 0.1959], ["O", 0.9724, 0.1099, 0.579], ["O", 0.6518, 0.8207, 0.9551], ["Ta", 0.7532, 0.724, 0.6106], ["O", 0.2851, 0.135, 0.986], ["O", 0.0811, 0.1274, 0.8493], ["Ta", 0.6877, 0.3325, 0.1827], ["Ta", 0.2683, 0.6405, 0.2007], ["O", 0.9161, 0.7422, 0.1477], ["Ta", 0.2002, 0.81, 0.5881], ["O", 0.2367, 0.5373, 0.0752], ["Ta", 0.1254, 0.5141, 0.9556], ["O", 0.6819, 0.2405, 0.6104], ["Ca", 0.0505, 0.8707, 0.0681], ["Ca", 0.6679, 0.2614, 0.8782], ["O", 0.6944, 0.6976, 0.7608], ["Ta", 0.8146, 0.1075, 0.0922], ["O", 0.9696, 0.0784, 0.1014], ["O", 0.734, 0.4968, 0.138], ["O", 0.4525, 0.8385, 0.4287], ["O", 0.8972, 0.5493, 0.2956], ["O", 0.0897, 0.6931, 0.9459], ["O", 0.0045, 0.4753, 0.8324], ["O", 0.6883, 0.7215, 0.1742], ["Ca", 0.1591, 0.1334, 0.5791], ["O", 0.389, 0.2508, 0.1725], ["O", 0.7272, 0.1679, 0.2313], ["Ta", 0.6368, 0.0594, 0.5998], ["Ca", 0.7463, 0.9319, 0.8245], ["O", 0.4214, 0.6811, 0.1555], ["O", 0.6751, 0.4606, 0.8487], ["O", 0.3705, 0.0524, 0.3126], ["Ca", 0.6484, 0.4143, 0.498], ["Ca", 0.0314, 0.529, 0.6487], ["O", 0.7624, 0.9562, 0.1585], ["Ta", 0.5727, 0.6032, 0.1736], ["O", 0.7556, 0.094, 0.9506], ["O", 0.5531, 0.6248, 0.3327], ["Ta", 0.9038, 0.4051, 0.3818], ["O", 0.5686, 0.0405, 0.447], ["O", 0.2553, 0.4689, 0.5629], ["O", 0.847, 0.59, 0.5916], ["O", 0.8076, 0.6357, 0.9887], ["Ta", 0.3078, 0.2197, 0.3003], ["Ta", 0.4334, 0.1374, 0.7579], ["O", 0.5992, 0.1021, 0.7589], ["O", 0.3574, 0.722, 0.8553], ["O", 0.1456, 0.6882, 0.4821], ["O", 0.3509, 0.7223, 0.5805], ["O", 0.2874, 0.3818, 0.3712], ["Ta", 0.4663, 0.6666, 0.461], ["O", 0.2663, 0.9504, 0.5233], ["O", 0.0501, 0.8909, 0.5594], ["O", 0.6168, 0.6714, 0.5376], ["Ta", 0.6765, 0.6153, 0.8969], ["Ta", 0.2277, 0.0428, 0.8667], ["O", 0.5056, 0.3, 0.4352], ["O", 0.1205, 0.3354, 0.9563], ["O", 0.3996, 0.9991, 0.8447], ["O", 0.5597, 0.6177, 0.0019], ["O", 0.7811, 0.0655, 0.5001], ["Ta", 0.8448, 0.2117, 0.6223], ["O", 0.2001, 0.896, 0.9471], ["Ca", 0.0394, 0.2709, 0.124], ["Ca", 0.4579, 0.8358, 0.9865], ["O", 0.8204, 0.2856, 0.0868], ["Ta", 0.4076, 0.0012, 0.4569], ["O", 0.045, 0.4633, 0.4593], ["Ta", 0.0315, 0.2989, 0.8164], ["O", 0.4929, 0.0219, 0.0707], ["O", 0.203, 0.8932, 0.742], ["O", 0.8749, 0.2722, 0.7716], ["Ta", 0.8799, 0.5788, 0.1432], ["O", 0.228, 0.5399, 0.8472], ["O", 0.1717, 0.1941, 0.2435], ["Ta", 0.7742, 0.8175, 0.0629], ["O", 0.0903, 0.3133, 0.682], ["O", 0.8167, 0.8281, 0.4894], ["O", 0.8606, 0.3448, 0.5264], ["O", 0.1467, 0.5539, 0.2701], ["O", 0.4605, 0.0553, 0.6101], ["O", 0.3304, 0.6232, 0.3628], ["O", 0.4632, 0.2353, 0.8892], ["Ca", 0.3546, 0.5611, 0.7063], ["O", 0.4188, 0.2944, 0.667], ["O", 0.9635, 0.2901, 0.2961], ["Ta", 0.4457, 0.1742, 0.0417], ["O", 0.7416, 0.3855, 0.3356], ["O", 0.3103, 0.1862, 0.4739], ["O", 0.2669, 0.136, 0.7355], ["Ta", 0.2033, 0.7474, 0.845], ["O", 0.1575, 0.685, 0.6983], ["O", 0.8725, 0.8284, 0.6958], ["Ta", 0.3857, 0.3467, 0.52], ["O", 0.8075, 0.0551, 0.6944]]}, "run_times": ["r²SCAN and HSE06 on the channel in our DFT code, 2 runs (3 to 12 atoms): 22 to 28 s each on 16 vCPUs (AMD EPYC, Intel Xeon).", "melt, quench and vibrations of the glass with PET-MAD, 6 runs (104 atoms): 1,608 to 1,800 s each on 4 vCPUs (AMD EPYC).", "r²SCAN relaxation of the glass in our DFT code, 6 runs (104 atoms): 127 to 1,175 s each on 16 vCPUs (AMD EPYC, Intel Xeon).", "levels of the glass in our DFT code, once with HSE06 and twice with dielectric-dependent PBE0, 6 runs (104 atoms): 307 to 960 s each on 16 vCPUs (AMD EPYC, Intel Xeon).", "melt and quench of the film with PET-MAD, 16 runs (125 atoms): 1,939 to 2,838 s each on 4 vCPUs (AMD EPYC).", "relaxation of the sheet on the film with PET-MAD and D3, 16 runs (161 atoms): 454 to 661 s each on 4 vCPUs (AMD EPYC).", "r²SCAN+rVV10 relaxation of the stack in our DFT code, 16 runs (161 atoms): 71 to 257 s each on 16 vCPUs (AMD EPYC, Intel Xeon)."]}